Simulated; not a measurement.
{"material": "amorphous SiO₂/largely crystalline HfO₂ with an oxide layer of 50% Pa and 50% Ti, at 3.6×10¹⁴ cations/cm²", "family": "thinner and thicker dipole layers between amorphous silica and largely crystalline hafnia", "design": {"dopant": "Pa", "codopant": "Ti", "share": 50, "cations": 4}, "added_cations_1e14_per_cm2": {"Pa": 1.81, "Ti": 1.81}, "method": "Learned potentials made this structure. NEP89 quenched the two films, and PET-MAD relaxed them, and then, with every mass set to 25 u, melted the middle of the stack at 5000 K, held it at 3200 K for 4.5 ps, cooled it to 1400 K in 9 ps and then to 100 K, and relaxed it. r²SCAN at 500 eV (PAW, Γ point, dipole correction) then relaxed it for up to 12 steps, towards 0.12 eV/Å. Atoms tagged 0 stayed where the potentials put them, and those tagged 2 moved as one body. The undoped stacks' and crystalline oxides' values were calculated beforehand in the DFT code, with the same PAW files. A threshold shift is the vacuum step of a blank, which is the same stack with a layer of HfO₂, less this stack's. The blank's layer has as many cations as this one. What HSE06 adds to the blank is taken from a blank with eight. No cell was tested for whether bonds still join the silica to the hafnia.", "check_against_measurements": "At this dose the method failed its check. With La, Al and Y, mean shifts from the blank were 0.165 V off, where predicting no shift gives 0.166, though the three came out in the measured order. From the stack with no layer, which wasn't the check's zero, they were 0.05 V off. The measured values were interpolated or scaled from other doses, and the other elements and quantities are unchecked at this one. No measured shift was compared for Pa. Measured with Ti alone, in other stacks: about +0.25 V for 1 nm of its oxide (Maeng et al., Applied Physics Letters 96, 082905, 2010).", "limits": "There is no silicon channel, gate metal or fixed charge, and the layer was put at the interface by hand. The potentials have no explicit long-range electrostatics. PET-MAD's energies favour large dipoles more than r²SCAN's do, so it probably exaggerates differences between layers. The slab's free faces can set its gap. The melt's height is fixed by an assumed volume for each oxide, which the added thickness mostly repeats.", "note": "This is one small glass. Its step scatters from glass to glass by 0.6 to 1.2 V, depending on the layer, so only the mean of many is a prediction. A state's shares are as the DFT code divides it among the atoms, and another division would give other shares.", "zero_of_the_shifts": "The blank only adds HfO₂ to HfO₂, which should shift nothing, yet its vacuum step lies 0.21 ± 0.05 V from that of the stack with no layer, for an unknown cause. So the zero of these shifts is unsure by about that much, and those from the blank were mostly more negative than the measured ones. This layer's mean shift is negative from the blank and positive from the stack with no layer, so the calculation doesn't show which way it moves a threshold.", "threshold_shift_of_all_cells_V": {"mean": -0.113, "standard_error": 0.058, "cells": 128, "mean_from_the_stack_with_no_layer": 0.1}, "r2SCAN": {"vacuum_step_hafnia_less_silica_eV": -1.412, "slab_gap_eV": 2.9, "highest_filled_state_shares": {"O": 0.95, "Si": 0.0, "Hf": 0.04, "Pa": 0.01, "Ti": 0.0}, "lowest_empty_state_shares": {"O": 0.09, "Si": 0.0, "Hf": 0.01, "Pa": 0.89, "Ti": 0.02}, "threshold_shift_V": 0.041, "largest_force_left_eV_per_angstrom": 0.288, "dopants": {"Pa": {"effective_coordination_number": 5.0, "oxygen_bond_angstrom": 2.151, "share_of_its_oxygens_on_Si": 0.0, "share_of_its_oxygens_on_Hf": 1.0}, "Ti": {"effective_coordination_number": 3.84, "oxygen_bond_angstrom": 1.837, "share_of_its_oxygens_on_Si": 0.25, "share_of_its_oxygens_on_Hf": 0.75}}, "Si_O_Si_bridges": 42, "oxygens_on_one_Si": 12, "O_O_bonds": 0}, "structure_from_the_learned_potentials": {"cell_angstrom": [10.5, 10.5, 28.0], "elements": "O O O O O O O O O Si O O Si Si O Si Si Si O O O O O O O Si O O O O O Si O O O O O O O O O O Si Si Si O Si O O O Si O O O Si Si O O Si Si Si O Si O Si Si O O Si O Si Si O Hf O O O O O O O Hf Hf O O O Hf Hf O Hf O O O Hf Hf O Hf O O O Hf O O O O O O Hf O O O O Hf O O Hf O Hf Hf O O O O Hf O Hf O O O O O Hf O Hf Hf O Hf Hf O Hf O Hf O O O Pa O Ti O Ti O O O Pa O O O", "tags": "1001000100101011101011011101100011011110001100100000001011101111101100002221211212211121211222111111121212112122211111221221121112222212212221221111111111111", "positions_angstrom": [[2.63, 1.69, 10.782], [7.977, 2.748, 6.985], [0.426, 9.484, 7.567], [2.252, 10.2, 12.7], [2.584, 2.646, 5.857], [4.185, 0.449, 6.318], [9.515, 9.741, 5.38], [1.693, 5.795, 10.117], [2.039, 4.202, 7.883], [7.746, 1.691, 8.18], [9.138, 1.005, 11.729], [6.371, 1.012, 7.723], [2.227, 0.662, 9.565], [0.568, 9.525, 5.94], [5.899, 0.746, 16.326], [5.187, 4.692, 9.636], [1.227, 6.067, 11.691], [9.56, 9.828, 8.355], [5.531, 0.615, 10.32], [1.297, 8.131, 5.443], [8.455, 6.394, 10.083], [3.246, 9.903, 9.776], [8.597, 4.931, 5.743], [9.26, 3.422, 13.683], [7.466, 2.222, 9.658], [2.795, 1.244, 12.329], [0.085, 3.268, 6.355], [6.267, 9.763, 13.251], [5.172, 7.474, 13.38], [8.351, 9.051, 7.599], [9.152, 0.88, 8.185], [5.559, 10.349, 6.976], [5.933, 4.659, 13.782], [5.384, 8.633, 10.919], [2.138, 6.81, 7.619], [0.713, 0.311, 10.032], [9.206, 9.425, 9.886], [5.378, 5.224, 11.177], [0.952, 8.928, 14.402], [9.245, 4.48, 8.327], [2.243, 1.184, 8.009], [7.773, 6.522, 7.694], [8.534, 6.495, 11.673], [1.305, 8.855, 12.805], [9.147, 3.828, 6.819], [1.614, 5.299, 5.56], [6.36, 4.478, 12.25], [8.038, 7.598, 5.358], [1.598, 0.23, 5.607], [6.657, 4.666, 8.954], [1.607, 3.85, 6.365], [4.051, 5.562, 8.877], [10.165, 6.702, 6.723], [6.602, 9.758, 5.836], [6.018, 2.148, 10.391], [1.216, 6.734, 6.284], [4.149, 2.876, 15.036], [4.324, 1.284, 12.755], [4.879, 9.706, 9.796], [2.69, 1.112, 6.44], [6.101, 8.378, 12.4], [1.579, 4.832, 12.672], [7.045, 8.501, 17.191], [1.926, 7.483, 12.234], [9.964, 10.333, 10.99], [8.066, 5.465, 8.875], [4.867, 3.091, 9.703], [6.416, 2.896, 11.802], [8.619, 6.443, 6.321], [5.19, 9.317, 8.208], [2.451, 5.576, 8.631], [8.099, 9.102, 5.987], [5.664, 3.82, 20.825], [4.194, 7.32, 22.212], [2.899, 2.073, 22.588], [0.582, 4.569, 15.682], [5.341, 9.07, 22.638], [0.101, 7.398, 17.12], [7.84, 7.249, 17.82], [8.194, 3.822, 20.635], [9.473, 5.024, 18.453], [6.781, 5.57, 21.116], [1.53, 2.073, 21.113], [8.127, 9.259, 16.237], [3.388, 0.357, 15.347], [9.173, 6.8, 14.746], [1.531, 9.072, 21.11], [9.27, 4.873, 15.025], [0.092, 2.07, 22.639], [5.314, 0.595, 14.317], [4.103, 6.709, 18.362], [2.9, 9.075, 22.585], [2.898, 5.576, 22.586], [4.194, 0.32, 22.215], [4.803, 4.88, 18.12], [4.093, 0.504, 18.162], [9.864, 8.426, 15.688], [9.587, 2.266, 18.136], [5.402, 2.998, 17.364], [1.883, 2.079, 13.395], [1.342, 0.564, 14.94], [2.944, 7.322, 20.628], [1.701, 9.291, 18.912], [5.339, 5.569, 22.638], [7.848, 5.133, 12.228], [8.149, 5.573, 22.592], [1.669, 2.271, 16.042], [2.127, 3.978, 14.417], [0.414, 3.823, 20.826], [1.469, 1.901, 18.95], [0.415, 7.322, 20.825], [0.093, 9.072, 22.638], [9.445, 7.322, 22.218], [5.398, 5.362, 16.28], [6.957, 1.963, 19.014], [4.522, 6.895, 15.168], [6.62, 5.087, 18.945], [0.052, 0.354, 18.499], [4.193, 3.819, 22.216], [8.194, 0.322, 20.633], [6.459, 9.424, 18.492], [8.151, 2.074, 22.593], [8.196, 7.321, 20.634], [8.003, 3.649, 18.394], [1.421, 5.607, 19.01], [6.782, 2.072, 21.118], [0.471, 10.3, 16.625], [9.861, 0.831, 14.362], [10.433, 9.24, 12.074], [2.944, 0.322, 20.629], [5.666, 0.322, 20.826], [9.447, 0.32, 22.216], [0.416, 0.322, 20.822], [1.53, 5.573, 21.112], [6.041, 3.538, 15.414], [5.341, 2.071, 22.642], [6.782, 9.071, 21.115], [3.565, 1.98, 16.786], [5.668, 7.321, 20.825], [9.444, 3.821, 22.219], [8.15, 9.074, 22.591], [9.561, 7.247, 18.788], [2.942, 3.822, 20.631], [0.092, 5.572, 22.64], [5.671, 8.159, 16.408], [3.472, 8.61, 18.06], [6.909, 1.936, 14.27], [5.925, 0.696, 18.104], [3.042, 3.839, 17.635], [8.701, 1.738, 13.414], [9.55, 9.219, 18.945], [3.12, 8.034, 16.158], [7.608, 7.74, 12.166], [0.879, 3.88, 18.114], [10.129, 6.402, 11.952], [7.923, 4.02, 16.294], [3.164, 5.536, 14.784]]}, "structure_after_r2SCAN": {"cell_angstrom": [10.5, 10.5, 28.0], "elements": "O O O O O O O O O Si O O Si Si O Si Si Si O O O O O O O Si O O O O O Si O O O O O O O O O O Si Si Si O Si O O O Si O O O Si Si O O Si Si Si O Si O Si Si O O Si O Si Si O Hf O O O O O O O Hf Hf O O O Hf Hf O Hf O O O Hf Hf O Hf O O O Hf O O O O O O Hf O O O O Hf O O Hf O Hf Hf O O O O Hf O Hf O O O O O Hf O Hf Hf O Hf Hf O Hf O Hf O O O Pa O Ti O Ti O O O Pa O O O", "tags": "1001000100101011101011011101100011011110001100100000001011101111101100002221211212211121211222111111121212112122211111221221121112222212212221221111111111111", "positions_angstrom": [[2.748, 1.624, 10.772], [7.977, 2.748, 6.985], [0.426, 9.484, 7.567], [2.331, 10.097, 12.668], [2.584, 2.646, 5.857], [4.185, 0.449, 6.318], [9.515, 9.741, 5.38], [1.668, 5.723, 10.062], [2.039, 4.202, 7.883], [7.746, 1.691, 8.18], [9.4, 1.062, 11.787], [6.371, 1.012, 7.723], [2.298, 0.618, 9.548], [0.568, 9.525, 5.94], [6.469, 0.214, 16.159], [5.187, 4.673, 9.637], [1.29, 6.001, 11.624], [9.56, 9.828, 8.355], [5.575, 0.56, 10.265], [1.297, 8.131, 5.443], [8.58, 6.386, 10.037], [3.293, 9.84, 9.79], [8.597, 4.931, 5.743], [9.625, 3.476, 13.956], [7.468, 2.219, 9.664], [3.018, 1.067, 12.265], [0.085, 3.268, 6.355], [6.523, 9.556, 13.132], [5.327, 7.285, 13.289], [8.351, 9.051, 7.599], [9.152, 0.88, 8.185], [5.559, 10.349, 6.976], [6.208, 4.581, 13.794], [5.488, 8.53, 10.858], [2.138, 6.81, 7.619], [0.801, 0.26, 10.021], [9.219, 9.478, 9.904], [5.413, 5.157, 11.199], [1.166, 8.69, 14.302], [9.245, 4.48, 8.327], [2.243, 1.184, 8.009], [7.773, 6.522, 7.694], [8.644, 6.29, 11.627], [1.398, 8.74, 12.694], [9.147, 3.828, 6.819], [1.614, 5.299, 5.56], [6.448, 4.369, 12.204], [8.038, 7.598, 5.358], [1.598, 0.23, 5.607], [6.657, 4.666, 8.954], [1.607, 3.85, 6.365], [4.051, 5.562, 8.877], [10.165, 6.702, 6.723], [6.602, 9.758, 5.836], [6.007, 2.102, 10.368], [1.216, 6.734, 6.284], [4.752, 2.257, 15.019], [4.538, 0.904, 12.641], [4.931, 9.643, 9.797], [2.69, 1.112, 6.44], [6.241, 8.199, 12.31], [1.74, 4.792, 12.588], [7.633, 8.003, 17.117], [2.029, 7.412, 12.064], [10.065, 10.321, 10.997], [8.066, 5.465, 8.875], [4.876, 3.067, 9.664], [6.304, 2.793, 11.82], [8.619, 6.443, 6.321], [5.19, 9.317, 8.208], [2.451, 5.576, 8.631], [8.099, 9.102, 5.987], [6.374, 3.34, 20.666], [4.904, 6.841, 22.054], [3.609, 1.594, 22.429], [1.108, 4.293, 15.742], [6.051, 8.59, 22.479], [0.793, 6.952, 16.928], [8.615, 6.811, 17.596], [8.904, 3.342, 20.476], [9.998, 4.55, 17.787], [7.491, 5.09, 20.957], [2.24, 1.594, 20.954], [8.584, 8.96, 16.217], [3.752, -0.029, 15.316], [9.52, 6.499, 14.801], [2.241, 8.592, 20.952], [9.689, 4.718, 15.54], [0.802, 1.59, 22.48], [5.62, 0.381, 14.226], [4.561, 6.136, 18.256], [3.61, 8.595, 22.426], [3.608, 5.097, 22.428], [4.904, -0.159, 22.056], [5.362, 4.351, 18.145], [4.696, -0.04, 18.005], [10.307, 8.086, 15.726], [10.243, 1.834, 18.17], [5.838, 2.46, 17.341], [2.246, 1.94, 13.403], [1.719, 0.278, 14.898], [3.654, 6.842, 20.469], [2.399, 8.773, 18.762], [6.049, 5.09, 22.479], [7.976, 4.855, 11.985], [8.859, 5.094, 22.433], [2.096, 1.921, 16.074], [2.282, 3.837, 14.212], [1.124, 3.343, 20.667], [2.202, 1.384, 18.74], [1.125, 6.843, 20.666], [0.803, 8.592, 22.479], [10.155, 6.842, 22.059], [5.857, 4.899, 16.315], [7.594, 1.449, 18.845], [5.05, 6.393, 15.029], [7.268, 4.642, 18.815], [0.651, -0.118, 18.465], [4.903, 3.34, 22.057], [8.904, -0.158, 20.475], [7.003, 8.894, 18.414], [8.86, 1.594, 22.434], [8.906, 6.841, 20.475], [8.563, 3.144, 18.276], [1.686, 5.194, 18.9], [7.492, 1.593, 20.959], [0.914, 9.922, 16.555], [10.294, 0.805, 14.398], [10.509, 9.168, 12.037], [3.654, -0.157, 20.47], [6.376, -0.157, 20.667], [10.157, -0.159, 22.058], [1.126, -0.158, 20.663], [2.239, 5.094, 20.953], [6.451, 3.226, 15.314], [6.051, 1.591, 22.484], [7.492, 8.592, 20.956], [4.012, 1.511, 16.794], [6.378, 6.841, 20.666], [10.154, 3.342, 22.061], [8.86, 8.595, 22.432], [10.407, 6.689, 18.632], [3.652, 3.343, 20.472], [0.801, 5.093, 22.482], [6.254, 7.565, 16.373], [4.172, 8.09, 17.92], [7.316, 1.709, 14.122], [6.518, 0.214, 17.904], [3.545, 3.465, 17.551], [9.13, 1.77, 13.506], [10.267, 8.668, 18.809], [3.714, 7.55, 16.038], [7.707, 7.486, 12.163], [1.463, 3.363, 17.904], [10.221, 6.279, 11.946], [8.243, 3.408, 16.293], [3.685, 5.019, 14.645]]}, "run_times": ["melt and quench of 2 cells with the learned potential PET-MAD, 64 runs (157 atoms): 2,881 to 5,072 s each on 4 vCPUs (AMD EPYC, Intel Xeon).", "r²SCAN relaxation, 128 runs (157 atoms): 194 to 1,286 s each on 16 vCPUs (AMD EPYC, Intel Xeon).", "HSE06 single point, 4 runs (157 atoms): 409 to 692 s each on 16 vCPUs (AMD EPYC)."]}